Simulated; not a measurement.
{"formula": "Zr3Cu4Zn4", "space_group": "C2/m", "property": "relaxed structure and formation energy", "method": {"name": "r²SCAN", "program": "dft", "known_error": "On alloys and other crystals with few anions or none in our tests, it missed measured formation enthalpies by 0.05 eV per atom and volumes by 1.5% on average. Its competing phases and elements may have used any of our builds. Put on one zero, their energies agreed within 0.13 meV per atom in nine of ten, but about one magnetic run in fifty ended in another state."}, "notes": ["A learned potential took the relaxation's first steps, and DFT finished it. No distortion of lower symmetry was looked for, except any that an order of spins or orbitals brings, so the crystal may be unstable against one.", "The hull is built from a list of measured and predicted phases of these elements, in the same method. Most of those were relaxed by a learned potential and then loosely by DFT, which in a few left the potential's cell as it was.", "In our tests the cohesive energies of 22 transition metals missed by 0.4 eV per atom on average, and a compound carries its elements' errors in proportion.", "The states at the Fermi level are averaged over about 0.1 eV.", "A label such as Zr1 counts that element's sites, in the structure's order.", "The formation energy is relative to ω-Zr (lower in r²SCAN than its usual form), fcc Cu and hcp Zn.", "Our list of phases has no other structure of this formula, so none was compared."], "values": {"formation_energy_eV_per_atom": -0.205, "energy_above_hull_meV_per_atom": 77, "cohesive_energy_eV_per_atom": 3.71, "band_gap_eV": 0.0, "states_at_fermi_level_per_eV_per_atom": 0.66, "unenhanced_sommerfeld_coefficient_mJ_per_K2_per_mol_of_atoms": 1.56, "density_g_per_cm3": 7.67, "volume_Å3_per_atom": 15.54, "magnetic_order": "none", "dimensions_of_bonding": 3, "is_polar": false, "nearest_neighbours_Å": {"Cu–Cu": 2.4, "Cu–Zn": 2.43, "Zr–Cu": 2.73, "Zr–Zn": 2.86}, "neighbours": {"Zr1": "8 Zn (4 at 2.86, 2 at 2.94 and 2 at 3.00 Å), 4 Cu at 2.88 Å and 2 Zr at 3.13 Å", "Zr2": "6 Cu at 2.73 to 2.97 Å, 7 Zn at 2.88 to 3.08 Å and 1 Zr at 3.13 Å", "Cu1": "3 Cu (1 at 2.40, 1 at 2.52 and 1 at 2.62 Å), 3 Zn (2 at 2.58 and 1 at 2.59 Å) and 3 Zr (2 at 2.73 and 1 at 2.75 Å)", "Cu2": "4 Zn (1 at 2.43, 2 at 2.51 and 1 at 2.94 Å), 2 Cu at 2.52 and 2.62 Å and 5 Zr (1 at 2.83, 2 at 2.88 and 2 at 2.97 Å)", "Zn1": "5 Cu (2 at 2.51, 2 at 2.58 and 1 at 2.59 Å), 5 Zr at 2.90 to 3.08 Å and 1 Zn at 3.24 Å", "Zn2": "2 Cu at 2.43 and 2.94 Å, 3 Zn (2 at 2.49 and 1 at 3.24 Å) and 6 Zr at 2.86 to 2.97 Å"}, "lowest_mixture_of_other_formulas": [{"formula": "ZrCu2Zn", "space_group": "Fm-3m", "share_of_atoms": 0.727, "formation_energy_eV_per_atom": -0.248, "structure_is_from": "the Materials Project"}, {"formula": "ZrZn2", "space_group": "Fd-3m", "share_of_atoms": 0.273, "formation_energy_eV_per_atom": -0.374, "structure_is_from": "the Materials Project"}], "energy_above_that_mixture_meV_per_atom": 77}, "structure": {"cell": {"a": 9.58, "b": 4.291, "c": 8.356, "beta": 95.44}, "sites": [["Zr", "2a", 0, 0, 0], ["Zr", "4i", 0.1871, 0, 0.7128], ["Cu", "4i", 0.3744, 0, 0.4833], ["Cu", "4i", 0.4829, 0, 0.7696], ["Zn", "4i", 0.1206, 0, 0.3443], ["Zn", "4i", 0.3086, 0, 0.0411]], "relaxed_in": "r²SCAN", "before_relaxation": {"source": "a calculated one from the Alexandria database", "space_group": "C2/m", "cell": {"a": 9.626, "b": 4.358, "c": 8.415, "beta": 94.4}, "sites": [["Zr", "2a", 0, 0, 0], ["Zr", "4i", 0.1855, 0, 0.7153], ["Cu", "4i", 0.373, 0, 0.482], ["Cu", "4i", 0.4818, 0, 0.7708], ["Zn", "4i", 0.1203, 0, 0.3452], ["Zn", "4i", 0.3094, 0, 0.04]]}}, "notes_on_the_results": {"notes": ["No lower state came from starting with parallel or opposed spins."]}, "run_times": {"relaxation_and_ground_state": ["The learned potential PET-MAD, first guess at the structure, which DFT may not use (11 atoms): 12 s on 4 vCPUs (Intel Xeon).", "r²SCAN single point, 5 runs (11 atoms): from 14 s to 19 s (both of those: 240 k-points, light settings) on 4 vCPUs (Intel Xeon), summing to 90 s.", "r²SCAN single point, 8 runs: from 10 s (11 atoms, 200 k-points, spin-polarised, light settings) to 65 s (22 atoms, 120 k-points, spin-polarised, light settings) on 16 vCPUs (Intel Xeon), summing to 3.6 min.", "r²SCAN relaxation (11 atoms, 240 k-points, 5 steps): 16 s on 16 vCPUs (Intel Xeon).", "r²SCAN single point with band energies (11 atoms, 288 k-points, bands at 348 k-points): 20 s on 16 vCPUs (Intel Xeon).", "Together these used 74 vCPU-minutes."]}}